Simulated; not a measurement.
{"formula": "MnTa2Se6", "space_group": "C2/m", "property": "magnetocrystalline anisotropy and orbital moments", "method": {"name": "r²SCAN with spin–orbit coupling, in the projected form, by second variation, summed by tetrahedra", "program": "dft", "known_error": "On 20 ferromagnetic metals in our tests, given their measured structures and orders, it had the measured easy direction for 16 and the anisotropy constant within a factor of two for 10, but another order can reverse its sign. r²SCAN has no unique form for spins that can tilt. On 60 random magnets with small cells, in the DFT code but with smearing, older PAW data and coarser k-meshes, the spin–orbit part in its multicollinear form, which we trust less, differed from the projected form's by a median of 21%, and had the other sign for 6. In the projected form, second variation came within 10% of self-consistent runs for 56 of the 58 of those that had both."}, "notes": ["These values belong to the calculated collinear order, which may well not be the real one, and another order would have others.", "The anisotropy is for 0 K, and includes the dipolar energy. We haven't tested the orbital moments against measurements.", "An element's sites are numbered as they come in the structure.", "The remaining notes are on the crystal's structure and ground state.", "Without a U, r²SCAN+rVV10 can turn an insulating sulfide or selenide with moments into a metal, as r²SCAN did GaV₄S₈ in our tests, though most such metals had no gap in HSE06 either.", "r²SCAN+rVV10 can give a metal moments that are too large, or that the real one lacks, and can choose the wrong order."], "caution": "Some of these results are doubtful; see the notes after them.", "structure": {"cell": {"a": 13.77, "b": 3.522, "c": 8.551, "beta": 107.68}, "sites": [["Mn", "2a", 0, 0, 0], ["Ta", "4i", 0.3281, 0, 0.6508], ["Se", "4i", 0.132, 0, 0.5432], ["Se", "4i", 0.1893, 0, 0.1365], ["Se", "4i", 0.4772, 0, 0.1928]], "relaxed_in": "r²SCAN+rVV10", "starting_structure": "a calculated one from the Alexandria database"}, "values": {"anisotropy_constant_MJ_per_m3": 0.11, "anisotropy_energy_meV_per_magnetic_atom": 0.13, "easy_axis": "b", "hard_axis": "[0.37 0 1]", "direction_is_clear_of_the_k_point_error": false, "spin_magnetisation_T": 0.22, "orbital_moments_μB": {"spins along b": {"Mn": 0.02, "Ta": -0.023, "Se2": 0.007, "Se3": 0.008}, "spins along [1 0 −0.56]": {"Mn": 0.027, "Ta": -0.019, "Se2": 0.005, "Se3": 0.01}}}, "ground_state": {"method": "r²SCAN+rVV10", "program": "dft", "energy_above_hull_meV_per_atom": 30, "magnetic_order": "ferromagnetic", "kind_of_order_is_decided_in_this_method": false}, "notes_on_the_results": {"notes": ["Spin–orbit coupling is added to the collinear state by second variation. In r²SCAN the spin moments within atomic spheres are Mn 3.39, Ta 0.17, Se2 −0.06, Se3 −0.09 μB.", "The easiest direction comes out as b. Spins along [1 0 −0.56] cost 0.130 meV per magnetic atom more, and along [0.37 0 1], the hardest, 0.861. The barrier between the first two is K = 0.106 MJ/m³, to within about 0.060 from the k-points and how they are summed. K is too near its error, so which direction is easier isn't settled.", "In meV per magnetic atom, the energy along [1 0 −0.56] less that along b is made of +0.004 from spin–orbit coupling in second variation with smearing, +0.083 from removing the smearing and +0.044 from the dipolar fields between the atoms (without a sample's shape). Half the change in each element's spin–orbit energy is Mn +0.153, Ta −0.119, Se +0.000. That splits what two elements cause together equally between them, and would add up to the first part if second order were exact. Here the shares add up to +0.035, which is far from it, so they are at best a rough guide to which element causes the anisotropy.", "Orbital moments are means over a site's atoms, projected on orthogonalised (Löwdin) atomic orbitals, in second variation, and positive where parallel to the atom's spin.", "The anisotropy field 2|K|/M would be 1.22 T and the hardness 1.68, but no field, magnetic hardness or energy product is given as a value, since K's sign isn't settled.", "The elements' parts nearly cancel, so second variation may be far off a self-consistent result.", "The dipolar part is summed over the spin density of the run without spin–orbit coupling. It leaves out each atom's field on itself, taking an atom to be all the points that lie nearest to it.", "In its projected form, r²SCAN sees the spin density only along the direction that is being tested, so a tilt of the spins away from that direction has no exchange field.", "The finest k-mesh has 1,800 points. The directions' energies are summed on it by tetrahedra, which have no smearing but converge more slowly with the k-mesh. The density, the spin and orbital moments and the elements' shares have a Gaussian smearing of 0.1 eV. The PAW data and the cutoff, of 528 eV, are the defaults of the DFT code.", "The remaining notes are on the crystal's structure and ground state.", "The magnetic order is undecided, since the lowest states are too close to rank with confidence."]}, "run_times": {"this_property": ["r²SCAN single point (9 atoms, 225 k-points, spin-polarised): 14 s on 8 vCPUs (AMD EPYC).", "NumPy and SciPy, dipolar sum over the spin density: 2 s on 8 vCPUs (AMD EPYC).", "r²SCAN single point with force-theorem magnetic anisotropy, continued from the converged state (9 atoms, 225 k-points, 1,800-point k-mesh for the non-self-consistent bands, spin-polarised): 2.2 min on 8 vCPUs (AMD EPYC).", "Together these used 20 vCPU-minutes."]}}